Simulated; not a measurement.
{"formula": "RbIrTe2", "space_group": "R-3m", "property": "electric field gradients and quadrupole couplings", "method": {"name": "r²SCAN+rVV10", "program": "dft", "known_error": "These runs use's own PAW data, which differ from the ground state's."}, "notes": ["The gradients are for atoms at rest. Vzz is the tensor's principal value of largest size. A coupling is the size of eQVzz/h, for the isotope's tabulated quadrupole moment Q (Stone, IAEA, INDC(NDS)-0833, 2021).", "Spin–orbit coupling is left out, which can move the gradients at and beside Ir and Te. In our tests it moved some heavy elements' by next to nothing, and Bi's in Bi₂Se₃ by over half.", "The remaining notes are on the crystal's structure and ground state.", "Without spin–orbit coupling, a narrow gap in r²SCAN+rVV10 of a compound of Sb, Te, Hg or Tl can be too wide as well as too narrow.", "With spin–orbit coupling a gap in r²SCAN+rVV10 is usually too narrow, so it needn't be nearer the real one than the gap without."], "values": {"sites": {"Rb": {"Vzz_1e21_V_per_m2": -4.29, "asymmetry": 0.0, "isotope": "87Rb", "quadrupole_coupling_size_MHz": 13.8, "highest_NQR_line_MHz": 6.92}, "Ir": {"Vzz_1e21_V_per_m2": 10.2, "asymmetry": 0.0, "Vzz_axis": "along c", "isotope": "191Ir", "quadrupole_coupling_size_MHz": 202, "highest_NQR_line_MHz": 101}, "Te": {"Vzz_1e21_V_per_m2": -14.0, "asymmetry": 0.0}}}, "structure": {"cell": {"a": 4.116, "c": 23.638}, "sites": [["Rb", "3a", 0, 0, 0], ["Ir", "3b", 0, 0, 0.5], ["Te", "6c", 0, 0, 0.2206]], "relaxed_in": "r²SCAN+rVV10", "starting_structure": "a calculated one from the Alexandria database"}, "ground_state": {"method": "r²SCAN+rVV10", "program": "dft", "energy_above_hull_meV_per_atom": 57, "magnetic_order": "none"}, "notes_on_the_results": {"notes": ["By Löwdin's projections in the DFT code, Ir's d orbitals hold 8.13 electrons, and dxy + dx²−y² − (dxz + dyz)/2 − dz² is −0.09, with z along the axis of Vzz. These counts move charge from anions to cations, so they compare only between sites with like neighbours, and to about 0.03 electron. A positive imbalance makes Vzz more positive, but uneven p orbitals, which aren't counted, often outweigh it.", "The gradient at Ir is less sure than the known error says."]}, "run_times": {"this_property": ["r²SCAN+rVV10 single point with electric field gradients (4 atoms, 392 k-points): 8 s on 4 vCPUs (Intel Xeon).", "r²SCAN+rVV10 single point (4 atoms, 392 k-points): 17 s on 4 vCPUs (Intel Xeon).", "Together these used 1.7 vCPU-minutes."]}}